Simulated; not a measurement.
{"formula": "KAgThS3", "space_group": "Cmcm", "property": "effective masses", "method": {"name": "r²SCAN+rVV10 without spin–orbit coupling or phonons, as the bare bands' conductivity masses, averaged over each edge's carriers at 300 K", "program": "The DFT code and BoltzTraP2 26.3.1", "known_error": "We have no test on the bands of thorium, whose masses depend strongly on the functional."}, "notes": ["A carrier's mass is the harmonic mean over directions.", "The distance to the next band is the least at one k-point, among the states within 0.1 eV of the edge.", "In reality an actinide's 5f bands are much changed by spin–orbit coupling and by correlation, which are left out, so the figures for any edge that is made of them are only a rough guide.", "Coordinates of k are in the reciprocal axes of the conventional cell.", "The remaining notes are on the crystal's structure and ground state.", "r²SCAN+rVV10 puts Cu's and Ag's filled d levels too high, so such a compound's gap is typically 0.6 to 1.1 eV too narrow, and can close."], "values": {"electron_mass_mₑ": 1.4, "electron_masses_by_direction_mₑ": {"along a": 0.94, "along b": 1.1, "along c": 3.8}, "electron_density_of_states_mass_mₑ": 1.5, "effective_density_of_conduction_states_at_300_K_per_cm3": 4.5e+19, "conduction_bottom_at": "zone-boundary point k = (0, 1, 0)", "distance_to_the_next_conduction_band_eV": 0.0, "hole_mass_mₑ": 2.5, "hole_masses_by_direction_mₑ": {"along a": 1.9, "along b": 2.8, "along c": 3.0}, "hole_density_of_states_mass_mₑ": 4.4, "effective_density_of_valence_states_at_300_K_per_cm3": 2.3e+20, "valence_top_at": "Γ", "distance_to_the_next_valence_band_eV": 0.0}, "structure": {"cell": {"a": 4.183, "b": 13.744, "c": 10.691}, "sites": [["K", "4c", 0, 0.2579, 0.25], ["Ag", "4c", 0, 0.5414, 0.25], ["Th", "4a", 0, 0, 0], ["S", "4c", 0, 0.9321, 0.25], ["S", "8f", 0, 0.3689, 0.5476]], "relaxed_in": "r²SCAN+rVV10", "starting_structure": "a calculated one from the Open Quantum Materials Database"}, "ground_state": {"method": "r²SCAN+rVV10", "program": "dft", "energy_above_hull_meV_per_atom": 0, "magnetic_order": "none"}, "run_times": {"this_property": ["r²SCAN+rVV10 single point with band energies, 6 runs (12 atoms, 48 k-points): from 7 s (bands at 42 k-points) to 18 s (bands at 320 k-points) on 16 vCPUs (AMD EPYC), summing to 79 s.", "r²SCAN+rVV10 single point with band energies (12 atoms, 48 k-points, bands at 1 k-point): 12 s on 4 vCPUs (AMD EPYC).", "BoltzTraP2, band interpolation and Boltzmann transport (12 atoms, 8 bands, 745 irreducible k-points): 20 s on 4 vCPUs (AMD EPYC).", "Together these used 23 vCPU-minutes."]}}